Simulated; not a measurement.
{"fragment": "CH3C(O)N", "formula": "C2H3NO", "face": "Co(0001)", "about": "Part of a network of reactions for the thermal atomic layer deposition of Co on itself. The slab was cut from the crystal at rev-vdW-DF2's lattice (a = 2.478, c = 4.003 Å), and is 6.0 Å thick, with its lowest 50% of atoms held. It's a magnet in rev-vdW-DF2, with up to 1.7 μB on an atom, and the learned potentials that proposed its structures take no spin. In rev-vdW-DF2's tests of this slab with Cl, CO and an adatom, a finer k-mesh than the energies' moved an energy of adsorption by up to 0.02 eV (1.2%), a wider cell (where the site was the same) by 0.01 eV (0.7%), and more held layers by 0.02 eV (0.9%), where the percentages are of those energies' mean size. r²SCAN+rVV10 makes the clean slab a stronger magnet than rev-vdW-DF2 does (1.80 μB an atom against 1.67), and can stand apart on it: counted from CH₄ and H₂, it puts a C atom 0.67 eV higher, against at most 0.13 on the pure metals without spin.", "method": "Plane-wave PAW DFT. rev-vdW-DF2 made the structures and vibrations, from starts that learned potentials proposed, and r²SCAN+rVV10, optB88-vdW and RPBE are single points on those structures. optB88-vdW is close kin to rev-vdW-DF2, so their agreement shows little, and RPBE has no dispersion, so it binds large fragments too weakly. A star marks what is adsorbed. Each fragment is alone in its cell on a clean face, where a film that grows is crowded and rough. Energies are electronic, with no zero-point energy unless they say so. The slab is Co64, with its lowest 32 atoms held, in a cell of 0.85 nm² by 22.5 Å, with a dipole correction. Its k-mesh is 2×2 shifted for structures and 3×3 shifted for energies, which are extrapolated from a Gaussian smearing of 0.2 eV. Each energy had a search for lower electronic states. rev-vdW-DF2's also tested for a magnet, and the other methods have spin only where it found one. Free molecules and solids were relaxed in rev-vdW-DF2 too, in cells and meshes of their own, and each method has one cutoff for them and the slab. Atoms count as bonded within 1.22 times the sum of their covalent radii plus 0.1 Å, and hollows of different stacking aren't told apart. Wavenumbers are with the slab held still, so by the reduced mass the stretch of a bond to one of its atoms is too low, by up to about half where that atom is much the lighter.", "search": "The learned potential PET-MAD relaxed 112 starts, which were made by docking it at random sites. It then tried 64 changes to the lowest. Another learned potential relaxed 144 more starts. DFT relaxed 5 of the proposed structures.", "known_errors": ["Against 9 binding energies of H, O and small molecules on Ru, Rh and Ir, derived from measurements, the mean absolute error was 0.33 eV (29% of the mean size) in rev-vdW-DF2, 0.49 (43%) in r²SCAN+rVV10, 0.33 (29%) in optB88-vdW and 0.29 (25%) in RPBE. In rev-vdW-DF2, all of them were too strong. RPBE's error is mostly that of NH₃ and two alkanes, which it binds too weakly or not at all. In rev-vdW-DF2, 7 differences between them of over 0.2 eV (0.61 on average) were 25% off, and 100% had the right sign. So rev-vdW-DF2 missed our pass mark (0.2 eV and 25%, with differences under 50% off and 85% right in sign). Trends between faces are barely tested. No measured case had a halogen, a precursor or a large ligand, or was on Mo or a compound.", "A random 75 early fragments were searched again, about three times as hard and from another seed. In rev-vdW-DF2 that found a state over 0.1 eV lower (3% of a mean formation energy) in 6 of them, by at most 0.8 eV. The larger ones among them had had about 50 to 65 starts on PET-MAD, where later ones have 112."], "first_starts_that_became_something_else_on_PET-MAD": {"CH3CN* + O*": 2}, "formation_energy_eV": {"reaction": "2 CH4(g) + NH3(g) + H2O(g) → CH3C(O)N* + 5 H2(g)", "rev-vdW-DF2": 1.83, "r²SCAN+rVV10": 2.04, "optB88-vdW": 1.72, "RPBE": 3.12, "range": "1.40 eV, 64% of their mean size (0.32 eV without RPBE)", "signs": "agree"}, "in_rev-vdW-DF2": {"bonded": "N to 3 Co; O to 1 Co", "bonds_to_the_slab_Å": {"N6–Co(s)": [1.92, 1.92, 1.94], "O7–Co(s)": [2.02]}, "own_bonds_Å": {"C1–H2": 1.09, "C1–H3": 1.1, "C1–H4": 1.1, "C1–C5": 1.5, "C5–N6": 1.35, "C5–O7": 1.28}, "bader_charge_e": -0.92, "bader_charges_e": {"C1": 0.03, "H2": 0.04, "H3": 0.04, "H4": 0.04, "C5": 1.24, "N6": -1.2, "O7": -1.11}, "work_function_eV": {"clean": 5.21, "with_it": 4.6}, "d_band_centre_of_the_bonded_atoms_when_clean_eV": -1.39, "moment_of_the_cell_μB": {"clean": 106.89, "with_it": 106.55}, "largest_move_of_a_slab_atom_Å": 0.2, "wavenumbers_cm-1": "53 58 131 146 219 277 317 517 538 633 916 987 1005 1281 1342 1360 1420 1430 2956 3014 3065", "poses_and_their_eV_above_it_on_the_structures_mesh": [["N to 3 Co; O to 1 Co", 0.0], ["N to 3 Co; O to 1 Co", 0.03]], "structure_Å": "C1 0.00 0.00 3.73; H2 0.77 -0.28 4.45; H3 -0.91 -0.58 3.92; H4 -0.27 1.06 3.84; C5 0.47 -0.27 2.33; N6 -0.29 0.15 1.29; O7 1.56 -0.90 2.14; Co(s) -0.49 -1.23 -0.03; Co(s) -1.66 0.95 0.18; Co(s) 0.81 1.02 -0.03; Co(s) 2.05 -1.20 0.20"}, "run_times": ["a search for a fragment's poses with the learned potential PET-MAD (71 atoms): 425 s on 16 vCPUs (AMD EPYC).", "relaxations with a learned potential, and not DFT (71 atoms): 10 s on one shared H100.", "rev-vdW-DF2 relaxation of a slab, 6 runs (64 to 71 atoms): 82 to 578 s each on 16 vCPUs (AMD EPYC, Intel Xeon).", "rev-vdW-DF2 single point on a slab, with a search for lower electronic states, 3 runs (64 to 71 atoms): 138 to 294 s each on 16 vCPUs (AMD EPYC, Intel Xeon).", "r²SCAN+rVV10 single point on a slab, with a search for lower electronic states, 2 runs (64 to 71 atoms): 241 to 271 s each on 16 vCPUs (AMD EPYC).", "optB88-vdW single point on a slab, with a search for lower electronic states, 2 runs (64 to 71 atoms): 240 to 277 s each on 16 vCPUs (AMD EPYC, Intel Xeon).", "RPBE single point on a slab, with a search for lower electronic states, 2 runs (64 to 71 atoms): 124 to 238 s each on 16 vCPUs (AMD EPYC, Intel Xeon).", "rev-vdW-DF2 force constants of an adsorbate by finite differences in the DFT code, 2 runs (71 atoms): 316 to 482 s each on 16 vCPUs (AMD EPYC)."]}